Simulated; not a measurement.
{"formula": "CsKCdF4", "space_group": "I4mm", "property": "effective masses", "method": {"name": "r²SCAN without spin–orbit coupling or phonons, as the bare bands' conductivity masses, averaged over each edge's carriers at 300 K", "program": "The DFT code and BoltzTraP2 26.3.1", "known_error": "We have no test on bands as narrow as its holes', whose masses depend strongly on the functional, and whose real carriers often hop as small polarons, while in our tests the electrons' masses of 12 semiconductors were 8% off HSE06's."}, "notes": ["A carrier's mass is the harmonic mean over directions.", "The distance to the next band is the least at one k-point, among the states within 0.1 eV of the edge.", "Values are capped at 50 mₑ. A heavier mass is only rough, and the interpolation's noise can make it far too light.", "Coordinates of k are in the reciprocal axes of the conventional cell.", "The remaining notes are on the crystal's structure and ground state.", "The gap of a halide in r²SCAN is typically 25 to 35% too narrow, by our tests."], "structure": {"cell": {"a": 4.428, "c": 14.052}, "sites": [["Cs", "2a", 0, 0, 0], ["K", "2a", 0, 0, 0.2879], ["Cd", "2a", 0, 0, 0.6475], ["F", "2a", 0, 0, 0.4888], ["F", "2a", 0, 0, 0.8034], ["F", "4b", 0, 0.5, 0.1574]], "relaxed_in": "r²SCAN", "starting_structure": "a calculated one from the Alexandria database"}, "values": {"electron_mass_mₑ": 0.53, "electron_masses_by_direction_mₑ": {"in the ab plane": 0.51, "along c": 0.56}, "electron_density_of_states_mass_mₑ": 0.52, "effective_density_of_conduction_states_at_300_K_per_cm3": 9.4e+18, "conduction_bottom_at": "Γ", "distance_to_the_next_conduction_band_eV": 2.7, "hole_mass_mₑ": 3.0, "hole_masses_by_direction_mₑ": {"in the ab plane": 2.0, "along c": "over 50"}, "hole_density_of_states_mass_mₑ": 12, "effective_density_of_valence_states_at_300_K_per_cm3": 1.1e+21, "valence_top_at": "zone-boundary point k = (0.5, 0.5, 0.5)", "distance_to_the_next_valence_band_eV": 0.01}, "ground_state": {"method": "r²SCAN", "program": "dft", "energy_above_hull_meV_per_atom": 32, "magnetic_order": "none"}, "notes_on_the_results": {"notes": ["Holes, whose edge lies at the zone-boundary point k = (0.5, 0.5, 0.5): 2.02 mₑ in the ab plane and 900 along c, with a harmonic mean of 3.03. Their density-of-states mass, with all bands and valleys, is 12.3 mₑ. At the edge's own wavevector, the next band lies 0.04 eV lower. Among the states within 0.1 eV of the edge, that vertical distance falls to about 0.01 eV."]}, "run_times": {"this_property": ["r²SCAN single point with band energies, 5 runs (7 atoms, 75 k-points): from 4 s (bands at 1 k-point) to 33 s (bands at 231 k-points) on 4 vCPUs, summing to 67 s.", "r²SCAN single point with band energies, 2 runs (7 atoms, 75 k-points, bands at 320 k-points): 14 to 20 s each on 16 vCPUs (Intel Xeon).", "BoltzTraP2, band interpolation and Boltzmann transport (7 atoms, 3 bands, 553 irreducible k-points): 29 s on 4 vCPUs (AMD EPYC).", "Together these used 15 vCPU-minutes."]}}